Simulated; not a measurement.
{"material": "amorphous Ni₆₃Ta₃₇", "family": "amorphous metals", "design": {"base": "Ni", "second": "Ta", "second_percent": 37, "third": null, "third_percent": 0, "fourth": null, "fourth_percent": 0}, "nominal_atomic_percent": {"Ni": 63.0, "Ta": 37.0}, "method": "One cell of this glass, which learned potentials quenched from the melt and DFT then relaxed. One cell's values scatter about the glass's. So fast a quench leaves more disorder than a real glass has, and the composition may really crystallise or unmix. VASP then calculated the cells in r²SCAN at one k-point, without spin. A cell counts as relaxed if no force is over 0.15 eV/Å. For the moduli, our DFT code relaxed the atoms of this cell further, to a tolerance of 0.01 eV/Å, in r²SCAN at one k-point, at VASP's volume and with spin treated as in VASP. No atom moved by more than 0.03 Å. Our DFT code then relaxed the atoms again under each of six strains, at ±1%. A cell gives no moduli if an atom then moves by over 0.15 Å. One k-point is coarse for a metal, so a finer mesh could move the moduli either way. The moduli are Voigt's averages, an upper bound. Neighbours are counted within the mean of their solid-angle shells, and their means are over the atoms. The mean bond length averages each kind of bond's median. The formation energy is from the elements' crystals and molecules, whose runs had their own cutoff and k-meshes, with no correction.", "check_against_measurements": {"summary": "Against measurements on amorphous metals, this method's mean error, and its root-mean-square error in a change, were: density 3% high and 9% (31 cases); Young's modulus 9% low and 17% (58 cases, and 2 with no value). Over amorphous materials of all sorts, they were 1% high and 2% for 50 bond lengths, and 1% high and 13% for 53 coordination numbers. No formation energy or thermal conductivity was compared. Magnetisations were compared almost only for alloys rich in Fe, Co and Ni. The spins start parallel, so a dilute alloy can keep a moment here and really be no ferromagnet, as Co₄₅Y₅₅ did, with 0.12 T. Moduli for which DFT relaxed the atoms under strain, as here, weren't compared with measurements. In those that were, a learned potential proposed how the atoms shift, which relaxes them less fully, and so gives stiffer values. So this record's method is probably further below measured moduli, on average, than that comparison shows.", "properties": {"density": {"bar": "missed, with an error in a change of 9%, against a bar of 5.5% and 80% for predicting no change", "least_change_taken_as_resolved": "10%"}, "Young's modulus": {"bar": "unchecked", "least_change_taken_as_resolved": "22%"}}}, "atoms_in_the_cell": {"Ni": 64, "Ta": 38}, "density_g_per_cm3": 13.03, "youngs_modulus_gpa": 139.375, "mean_coordination": 12.216, "mean_bond_length_angstrom": 2.662, "formation_energy_ev_per_atom": -0.153, "bulk_modulus_gpa": 222.418, "shear_modulus_gpa": 49.935, "failures": [], "structure_from_the_learned_potential": {"cubic_cell_side_angstrom": 11.09, "positions_angstrom": {"Ni": [[10.432, 5.453, 0.461], [8.287, 9.874, 1.851], [9.941, 0.757, 2.073], [7.241, 0.132, 9.494], [3.965, 5.92, 10.6], [10.846, 1.557, 10.92], [3.888, 1.085, 1.255], [5.524, 3.335, 8.088], [3.15, 10.449, 10.914], [4.808, 5.462, 8.283], [1.56, 0.646, 6.944], [5.956, 4.917, 2.399], [10.77, 6.4, 4.752], [6.098, 9.123, 8.73], [8.151, 7.56, 8.595], [6.388, 10.258, 3.604], [2.363, 2.294, 2.863], [9.681, 3.855, 7.867], [7.232, 8.246, 4.786], [7.38, 4.93, 8.478], [6.969, 1.057, 5.054], [4.517, 9.757, 2.062], [11.033, 5.569, 6.926], [8.521, 5.719, 6.682], [2.704, 2.25, 5.239], [6.049, 2.467, 1.383], [0.71, 7.859, 6.654], [8.785, 9.802, 8.305], [4.306, 8.905, 6.863], [10.713, 9.536, 2.02], [1.866, 4.955, 0.679], [9.802, 4.201, 5.454], [10.773, 8.428, 8.948], [1.781, 4.846, 5.465], [9.202, 7.807, 3.275], [3.908, 7.591, 8.726], [8.117, 3.694, 1.918], [6.095, 6.864, 9.536], [7.309, 8.667, 10.811], [2.142, 9.612, 5.654], [7.484, 2.51, 9.045], [2.052, 2.53, 0.37], [9.98, 4.88, 3.089], [8.109, 6.086, 10.56], [5.986, 4.835, 6.05], [2.946, 10.976, 3.611], [0.165, 10.797, 9.056], [3.571, 4.074, 6.81], [0.852, 9.451, 10.913], [6.044, 1.066, 7.524], [1.931, 4.735, 3.081], [0.524, 3.189, 4.296], [6.0, 6.518, 0.702], [5.447, 6.538, 4.225], [10.332, 1.85, 6.094], [6.681, 3.255, 3.931], [3.634, 1.897, 7.712], [8.416, 0.615, 6.88], [3.975, 6.396, 6.208], [7.495, 1.073, 2.661], [4.283, 10.692, 8.678], [8.249, 6.039, 1.812], [5.133, 2.51, 5.731], [9.093, 3.821, 10.348]], "Ta": [[9.254, 7.958, 6.267], [4.546, 8.49, 10.894], [3.302, 3.83, 9.443], [7.662, 3.035, 6.478], [9.594, 7.838, 0.578], [2.292, 7.054, 4.602], [6.691, 8.023, 2.354], [3.951, 3.722, 1.327], [4.113, 4.369, 4.29], [8.923, 10.465, 4.273], [5.053, 1.626, 10.034], [10.065, 6.139, 9.039], [0.192, 8.896, 4.293], [2.014, 1.169, 9.441], [4.509, 8.816, 4.393], [10.647, 10.342, 6.679], [2.095, 6.042, 7.964], [9.429, 10.394, 10.724], [6.249, 4.295, 10.572], [7.827, 5.682, 4.281], [0.54, 3.899, 9.826], [6.254, 7.145, 6.915], [9.155, 2.428, 3.889], [1.606, 7.137, 10.66], [0.663, 0.696, 4.304], [6.25, 10.818, 0.746], [8.248, 1.79, 0.32], [4.967, 1.337, 3.438], [3.726, 6.609, 2.074], [3.988, 0.17, 6.064], [1.302, 0.364, 1.425], [2.241, 8.908, 2.082], [2.119, 9.293, 8.344], [9.795, 1.575, 8.673], [6.72, 9.995, 6.487], [0.024, 3.193, 1.715], [0.55, 6.689, 2.307], [1.172, 3.137, 7.195]]}}, "structure_relaxed_by_dft": {"cubic_cell_side_angstrom": 11.066, "positions_angstrom": {"Ni": [[10.364, 5.413, 0.511], [8.25, 9.827, 1.805], [9.87, 0.766, 2.027], [7.18, 0.116, 9.495], [3.86, 5.926, 10.543], [10.825, 1.483, 10.867], [3.872, 1.136, 1.147], [5.512, 3.332, 8.047], [3.174, 10.385, 10.893], [4.787, 5.451, 8.297], [1.621, 0.672, 6.932], [5.927, 4.877, 2.404], [10.776, 6.351, 4.763], [6.091, 9.095, 8.678], [8.16, 7.62, 8.582], [6.367, 10.221, 3.545], [2.393, 2.298, 2.874], [9.686, 3.828, 7.918], [7.247, 8.201, 4.744], [7.374, 4.941, 8.474], [6.818, 1.025, 5.029], [4.45, 9.807, 2.034], [11.033, 5.551, 6.951], [8.53, 5.682, 6.699], [2.714, 2.216, 5.244], [6.016, 2.466, 1.373], [0.737, 7.833, 6.674], [8.764, 9.868, 8.144], [4.302, 8.871, 6.817], [10.66, 9.595, 2.031], [1.825, 4.97, 0.644], [9.825, 4.171, 5.498], [10.691, 8.49, 8.922], [1.763, 4.833, 5.451], [9.21, 7.758, 3.288], [3.917, 7.614, 8.71], [8.104, 3.627, 1.976], [6.111, 6.857, 9.487], [7.294, 8.648, 10.767], [2.144, 9.582, 5.665], [7.418, 2.547, 9.069], [2.014, 2.539, 0.399], [9.943, 4.851, 3.114], [8.112, 6.14, 10.551], [5.991, 4.812, 6.031], [2.892, 10.943, 3.669], [0.184, 10.862, 8.955], [3.548, 4.057, 6.81], [0.843, 9.562, 10.812], [6.147, 1.069, 7.486], [1.954, 4.731, 3.061], [0.549, 3.194, 4.287], [5.923, 6.465, 0.676], [5.429, 6.533, 4.219], [10.452, 1.888, 6.156], [6.638, 3.261, 3.957], [3.653, 1.876, 7.719], [8.503, 0.577, 6.564], [3.971, 6.331, 6.217], [7.458, 1.106, 2.671], [4.337, 10.671, 8.629], [8.197, 5.988, 1.803], [5.108, 2.516, 5.739], [9.004, 3.839, 10.381]], "Ta": [[9.253, 7.922, 6.238], [4.599, 8.453, 10.889], [3.274, 3.816, 9.446], [7.646, 3.002, 6.473], [9.619, 7.818, 0.634], [2.321, 7.082, 4.67], [6.663, 7.955, 2.349], [3.919, 3.777, 1.35], [4.108, 4.341, 4.294], [8.88, 10.391, 4.189], [5.051, 1.656, 10.001], [10.06, 6.169, 9.046], [0.214, 8.878, 4.269], [2.074, 1.125, 9.478], [4.512, 8.82, 4.343], [10.693, 10.328, 6.636], [2.101, 6.051, 8.026], [9.386, 10.301, 10.608], [6.195, 4.31, 10.536], [7.837, 5.627, 4.298], [0.452, 3.852, 9.885], [6.264, 7.115, 6.879], [9.132, 2.379, 3.969], [1.55, 7.196, 10.662], [0.613, 0.72, 4.226], [6.231, 10.808, 0.764], [8.236, 1.765, 0.318], [4.894, 1.319, 3.383], [3.711, 6.653, 2.068], [4.061, 0.157, 6.042], [1.325, 0.349, 1.442], [2.207, 8.853, 2.028], [2.117, 9.276, 8.284], [9.575, 1.48, 8.63], [6.747, 9.938, 6.439], [0.007, 3.083, 1.793], [0.565, 6.617, 2.351], [1.217, 3.181, 7.254]]}}, "run_times": ["tight r²SCAN relaxation in our DFT code, 5 runs (98 to 102 atoms): 36 to 60 s each on 16 vCPUs (AMD EPYC, Intel Xeon).", "r²SCAN relaxations in our DFT code at a strain of each sign, 18 runs (98 to 102 atoms): 83 to 343 s each on 16 vCPUs (AMD EPYC, Intel Xeon)."]}